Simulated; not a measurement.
{"formula": "Dy5Sb3", "space_group": "P6_3/mcm", "property": "Bader charges", "method": {"name": "r²SCAN+rVV10, with Bader's analysis of the density", "program": "our DFT code", "known_error": "In our tests on ten compounds of lanthanides with 4f in the core, our DFT code's charge on the lanthanide was 0.03 to 0.08 e higher than VASP's, and no other element's differed by more."}, "notes": ["A Bader charge is not an oxidation state: in a salt it's usually smaller, and in an alloy it also counts how the atoms share the space.", "Our own script averages the atoms' charges, and gives any maximum of the density on a bond between two like atoms of a non-metal or metalloid to those atoms.", "Electrons between the atoms, as in an electride, count as an atom's unless the density has a maximum there.", "The values leave out spin–orbit coupling.", "The remaining notes are on the crystal's structure and ground state.", "Dy is calculated as trivalent, with its 4f electrons held in the core, so their moment and levels are left out. Its PAW file is pslibrary's, regenerated with an added f projector that was set by agreement with VASP.", "The ground state's values with spin–orbit coupling are our DFT code's without it, plus the changes that VASP finds in r²SCAN, since our DFT code can't add it with our PAW files that hold 4f electrons in the core."], "caution": "The crystal's structure or ground state is in some doubt; see the notes after the results.", "structure": {"cell": {"a": 8.915, "c": 6.239}, "sites": [["Dy", "4d", "1/3", "2/3", 0], ["Dy", "6g", 0.2479, 0, 0.25], ["Sb", "6g", 0.6123, 0, 0.25]], "relaxed_in": "r²SCAN+rVV10", "starting_structure": "a calculated one from the Materials Project"}, "values": {"mean_charges_e": {"Dy": 1.15, "Sb": -1.91}, "mean_basin_volumes_Å3": {"Dy": 21.1, "Sb": 36.4}}, "ground_state": {"method": "r²SCAN+rVV10", "program": "our DFT code", "energy_above_hull_meV_per_atom": 0, "magnetic_order_without_4f_moments": "antiferromagnetic", "kind_of_order_is_decided_in_this_method": false}, "notes_on_the_results": {"notes": ["The remaining notes are on the crystal's structure and ground state.", "Learned potentials relaxed some other structures of this formula and put them higher, and DFT didn't calculate them, so one may still be lower.", "The magnetic order is undecided, since the lowest states are too close to rank with confidence. DFT often gives a metal weak moments, outside its 4f shells, that the real one lacks, so this one's may not be real."]}, "run_times": {"this_property": ["Our DFT code, r²SCAN+rVV10 single point with Bader charges, 2 runs (16 atoms, 288 k-points, spin-polarised): 1.8 to 5.2 min each on 16 vCPUs."]}}